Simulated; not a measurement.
{"formula": "CdVCl4", "space_group": "C2/m", "property": "electric field gradients and quadrupole couplings", "method": {"name": "r²SCAN+U+rVV10 (U = 1 eV on V)", "program": "dft", "known_error": "In our tests on 74 crystals, none a known magnet or with a U, 83 quadrupole couplings lay typically 10% from the measured ones, but small ones can be far off, and in four salts with nearly degenerate d orbitals Fe's Mössbauer splittings were mostly 1.6 to 3 times too large."}, "notes": ["The gradients are for atoms at rest. Vzz is the tensor's principal value of largest size. A coupling is the size of eQVzz/h, for the isotope's tabulated quadrupole moment Q (Stone, IAEA, INDC(NDS)-0833, 2021). A site's number counts its element's sites in the structure's order.", "The gradients are those of the magnetic state, whose order, uneven filling of the orbitals or slight distortion can give a site a gradient or an asymmetry that the structure's symmetry forbids. Where it makes a site's atoms differ, the largest is given. An NQR line leaves out the hyperfine field of that order, which would split it.", "The remaining notes are on the crystal's structure and ground state.", "In our tests on five chlorides and bromides, the gap in r²SCAN with a U was up to 1.5 eV too narrow.", "r²SCAN+U+rVV10 can choose the wrong magnetic order, or give one to a crystal that really has none."], "values": {"sites": {"Cd": {"Vzz_1e21_V_per_m2": 2.83, "asymmetry": 0.61}, "V": {"Vzz_1e21_V_per_m2": -0.42, "asymmetry": 0.53, "isotope": "51V", "quadrupole_coupling_size_MHz": 0.526, "highest_NQR_line_MHz": 0.109}, "Cl1": {"Vzz_1e21_V_per_m2": -3.06, "asymmetry": 0.1, "Vzz_axis": "at 56° to its shortest bond (to V)", "isotope": "35Cl", "quadrupole_coupling_size_MHz": 6.05, "highest_NQR_line_MHz": 3.03}, "Cl2": {"Vzz_1e21_V_per_m2": -2.56, "asymmetry": 0.6, "Vzz_axis": "at 44° to its shortest bond (to V)", "isotope": "35Cl", "quadrupole_coupling_size_MHz": 5.05, "highest_NQR_line_MHz": 2.67}}}, "structure": {"cell": {"a": 13.325, "b": 3.695, "c": 6.513, "beta": 119.75}, "sites": [["Cd", "2a", 0, 0, 0], ["V", "2d", 0, 0.5, 0.5], ["Cl", "4i", 0.1199, 0, 0.4676], ["Cl", "4i", 0.3778, 0, 0.0594]], "relaxed_in": "r²SCAN+U+rVV10 (U = 1 eV on V)", "starting_structure": "a calculated one from the Alexandria database"}, "ground_state": {"method": "r²SCAN+U+rVV10", "program": "dft", "energy_above_hull_meV_per_atom": 9, "magnetic_order": "antiferromagnetic"}, "notes_on_the_results": {"notes": ["By Löwdin's projections, Cl1's p orbital along the axis of Vzz holds 1.88 electrons, and the two across it 1.84 each on average; Cl2's p orbital along the axis of Vzz holds 1.88 electrons, and the two across it 1.86 each on average. These counts move charge from anions to cations, so they compare only between sites with like neighbours, and to about 0.03 electron. In our tests an imbalance of under 0.2 electron followed the gradient poorly."]}, "run_times": {"this_property": ["r²SCAN+U+rVV10 single point with electric field gradients (24 atoms, 100 k-points, spin-polarised): 36 s on 16 vCPUs (AMD EPYC).", "r²SCAN+U+rVV10 single point (24 atoms, 100 k-points, spin-polarised): 1.7 min on 16 vCPUs (Intel Xeon).", "Together these used 37 vCPU-minutes."]}}